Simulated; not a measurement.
{"formula": "Y2PdSn2", "space_group": "C2/m", "property": "orbital make-up of the electronic states", "method": {"name": "r²SCAN, with Löwdin's projections of the states", "program": "our DFT code", "known_error": "In our tests on 61 crystals, our DFT code and VASP agreed within 0.05 eV on a centre and 1 point on a share nine times in ten, but another choice of orbitals often changes a share by 10 to 60% of itself, and typically moves a centre by 0.1 eV, or by 0.3 for an early metal's d and 0.7 for a metal's p."}, "notes": ["Our DFT code projects the states on free atoms' orbitals, made orthogonal by Löwdin's method, and our own script averages over energy, so counts and shares are approximate.", "A shell's centre is the mean energy of the middle 80% of its filled states, over all its element's atoms, and its marks are the means around their 10% and 90% points. Its count includes its share of the bonds, so a formally empty shell has one too.", "Energies are from the Fermi level, and states are counted down to −12 eV, or −17 for Y 4d, Sn 5s and Sn 5p. A shell may have gaps between its marks, so its centre is a mean and needn't be a level. Weight in a distant band can pull a mark far out, and the centre too.", "Densities of states are of both spins, and are converged to about 5%, except beside narrow peaks and in dips. Those at the Fermi level are averaged over about 0.1 eV, so beside a steep edge they take in its tail.", "The rest of the states lies in shells that aren't named, such as most elements' outer s, or in no orbital, as between the atoms. Most metals' empty p shells aren't projected on, so their neighbours' counts and shares take in part of that weight.", "The d shell of Y is wide enough to take in part of the neighbours' states, so its weight in the filled states and at the Fermi level can be too high.", "These states are calculated without spin–orbit coupling, which would split Sn 5p."], "caution": "The crystal's structure or ground state is in some doubt; see the notes after the results.", "structure": {"cell": {"a": 11.028, "b": 4.553, "c": 10.869, "beta": 116.68}, "sites": [["Y", "4i", 0.0075, 0, 0.3309], ["Y", "4i", 0.1819, 0, 0.1093], ["Pd", "4i", 0.2806, 0, 0.6591], ["Sn", "4i", 0.351, 0, 0.4366], ["Sn", "4i", 0.4708, 0, 0.1195]], "relaxed_in": "r²SCAN", "starting_structure": "a calculated one from the Alexandria database"}, "values": {"filled_shells": {"Y 4d": {"electrons_per_atom": 2.0, "centre_eV": -2.08, "lower_mark_eV": -6.3, "upper_mark_eV": -0.2}, "Pd 4d": {"electrons_per_atom": 9.3, "centre_eV": -3.4, "lower_mark_eV": -4.4, "upper_mark_eV": -2.0}, "Sn 5s": {"electrons_per_atom": 1.3, "centre_eV": -7.84, "lower_mark_eV": -9.2, "upper_mark_eV": -4.1}, "Sn 5p": {"electrons_per_atom": 3.0, "centre_eV": -2.66, "lower_mark_eV": -5.2, "upper_mark_eV": -0.8}}, "states_at_the_fermi_level_per_eV_per_atom": 0.55, "mean_states_per_eV_per_atom_in_ranges_from_the_fermi_level": {"−1.5 to 0 eV": 0.56, "−0.3 to 0 eV": 0.53, "0 to 0.3 eV": 0.52, "0 to 1.5 eV": 0.5}, "shares_at_the_fermi_level_percent": {"Y 4d": 66, "Sn 5p": 18, "Pd 4d": 8, "Sn 5s": 1, "the rest": 7}, "states_at_the_fermi_level_per_eV_per_atom_of_its_element": {"Y 4d": 0.9, "Pd 4d": 0.21, "Sn 5s": 0.016, "Sn 5p": 0.25}}, "ground_state": {"method": "r²SCAN", "program": "our DFT code", "energy_above_hull_meV_per_atom": 21, "magnetic_order": "ferromagnetic"}, "notes_on_the_results": {"notes": ["Within 1.5 eV of the Fermi level the density of states, per eV and atom and averaged over about 0.1 eV, is highest (0.72) at −1.35 eV. Within 1.5 eV of the Fermi level it is lowest (0.41) at −0.70 eV.", "The remaining notes are on the crystal's structure and ground state.", "DFT often gives a metal weak moments that the real one lacks, so this one's may not be real."]}, "run_times": {"this_property": ["Our DFT code, r²SCAN single point with density of states (10 atoms, 9×9×9 k-mesh, 16×16×16 k-mesh for the density of states, spin-polarised): 4.9 min on 16 vCPUs (AMD EPYC)."]}}